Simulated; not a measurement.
{"formula": "Na6InF12", "space_group": "R-3", "property": "relaxed structure and formation energy", "method": {"name": "r²SCAN", "program": "dft", "known_error": "On oxides and halides in our tests, it missed measured formation enthalpies by 0.07 eV per atom and volumes by 1% on average. Its competing phases and elements may have used any of our builds. Put on one zero, their energies agreed within 0.13 meV per atom in nine of ten, but about one magnetic run in fifty ended in another state."}, "notes": ["A learned potential took the relaxation's first steps, and DFT finished it. No distortion of lower symmetry was looked for, except any that an order of spins or orbitals brings, so the crystal may be unstable against one.", "The hull is built from a list of measured and predicted phases of these elements, in the same method. Most of those were relaxed by a learned potential and then loosely by DFT, which in a few left the potential's cell as it was.", "A label such as F1 counts that element's sites, in the structure's order.", "The formation energy is relative to bcc Na, tetragonal In and F₂ molecules.", "Our list of phases has no other structure of this formula, so none was compared.", "Where the moments lie on non-metals, the gap in r²SCAN can be far narrower than a hybrid functional's.", "r²SCAN can choose the wrong magnetic order, or give one to a crystal that really has none."], "structure": {"cell": {"a": 9.989, "c": 9.146}, "sites": [["Na", "18f", 0.0572, 0.4725, 0.3221], ["In", "3a", 0, 0, 0], ["F", "18f", 0.0411, 0.1972, 0.8871], ["F", "18f", 0.081, 0.2477, 0.3891]], "relaxed_in": "r²SCAN", "before_relaxation": {"source": "a calculated one from the Alexandria database", "space_group": "R-3", "cell": {"a": 10.156, "c": 9.391}, "sites": [["Na", "18f", 0.0586, 0.4741, 0.324], ["In", "3a", 0, 0, 0], ["F", "18f", 0.0414, 0.1968, 0.8884], ["F", "18f", 0.0822, 0.2474, 0.391]]}}, "values": {"formation_energy_eV_per_atom": -2.459, "energy_above_hull_meV_per_atom": 31, "cohesive_energy_eV_per_atom": 3.48, "band_gap_eV": 1.37, "gap_is_direct": true, "least_direct_gap_eV": 1.37, "density_g_per_cm3": 3.03, "volume_Å3_per_atom": 13.86, "magnetic_order": "ferromagnetic", "kind_of_order_is_decided_in_this_method": true, "net_moment_μB_per_formula_unit": 3.0, "dimensions_of_bonding": 3, "is_polar": false, "nearest_neighbours_Å": {"F–F": 1.99, "In–F": 2.07, "Na–F": 2.23}, "neighbours": {"Na": "7 F at 2.23 to 2.45 Å", "In": "6 F at 2.07 Å [InF₆ octahedron, angles 83 to 97°]", "F1": "1 In at 2.07 Å and 3 Na (1 at 2.23 and 2 at 2.32 Å)", "F2": "1 F at 1.99 Å and 4 Na (1 at 2.30, 1 at 2.43 and 2 at 2.45 Å)"}, "shortest_distances_of_other_pairs_Å": {"Na–In": 3.43, "Na–Na": 3.43}, "lowest_mixture_of_other_formulas": [{"formula": "Na3InF6", "space_group": "P2_1/c", "share_of_atoms": 0.526, "formation_energy_eV_per_atom": -2.945, "structure_is_from": "the Materials Project"}, {"formula": "NaF", "space_group": "Fm-3m", "share_of_atoms": 0.316, "formation_energy_eV_per_atom": -2.951, "structure_is_from": "the Materials Project"}, {"formula": "F2", "space_group": "C2/c", "share_of_atoms": 0.158, "formation_energy_eV_per_atom": -0.048, "structure_is_from": "the Materials Project"}], "energy_above_that_mixture_meV_per_atom": 31}, "notes_on_the_results": {"notes": ["Through its 7 F, Na shares edges with 8 Na and 1 In, and corners with 2 Na and 1 In. Through its 6 F, In shares edges with 6 Na, and corners with 6 Na.", "The band gap is direct, at the zone-boundary point k = (0, 1, 0.5). Both edges of the gap belong to the minority spin. The valence bands are as high at the zone-boundary point k = (0.5, 0.5, 0), to within 0.01 eV. Here k is in the reciprocal axes of the conventional cell."]}, "run_times": {"relaxation_and_ground_state": ["The learned potential PET-MAD, first guess at the structure, which DFT may not use (19 atoms): 11 s on 4 vCPUs (AMD EPYC).", "r²SCAN single point, 4 runs (19 atoms): from 9 s (54 k-points, light settings) to 16 s (4×4×4 k-mesh, spin-polarised, light settings) on 4 vCPUs (Intel Xeon), summing to 51 s.", "r²SCAN single point, 11 runs (spin-polarised): from 5 s (38 atoms, 3×3×3 k-mesh, light settings) to 65 s (38 atoms, 80 k-points) on 16 vCPUs (Intel Xeon), summing to 3.9 min.", "r²SCAN relaxation (19 atoms, 100 k-points, spin-polarised, 7 steps): 15 s on 16 vCPUs (Intel Xeon).", "r²SCAN single point (19 atoms, 54 k-points, spin-polarised, light settings): 3.0 min on 4 vCPUs (Intel Xeon).", "r²SCAN single point, 5 runs (19 atoms, 54 k-points, spin-polarised, light settings): 28 to 50 s each on 16 vCPUs (Intel Xeon), summing to 3.0 min.", "r²SCAN single point with band energies, 2 runs (19 atoms, 160 k-points, spin-polarised): 14 s (bands at 25 k-points) and 18 s (bands at 62 k-points) on 16 vCPUs (Intel Xeon).", "Together these used 2.3 vCPU-hours."]}}